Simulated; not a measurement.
{"fragment": "H", "formula": "H", "covered_by": "(Cp)*, 2 in the cell, or 1.3 a nm²", "abbreviations": {"Cp": "cyclopentadienyl, C5H5"}, "face": "NiSi(111)", "about": "Part of a network of reactions for the thermal atomic layer deposition of NiSi on itself. The slab was cut from the crystal at rev-vdW-DF2's lattice (a = 5.156, b = 3.364, c = 5.600 Å), and is 8.2 Å thick, with its lowest 57% of atoms held and Ni and Si outermost. In rev-vdW-DF2 it had the lowest surface energy, by only 1 to 3%, of 39 endings of 9 low-index faces that aren't polar, each in its smallest cell, at chemical potentials midway between those of the film's equilibria with its two neighbouring solids. In rev-vdW-DF2's tests of this slab with Cl, CO and an adatom, a finer k-mesh than the energies' moved an energy of adsorption by up to 0.01 eV (0.8%), a wider cell (where the site was the same) by 0.009 eV (0.7%), and more held layers by 0.03 eV (2.3%), where the percentages are of those energies' mean size.", "method": "Plane-wave PAW DFT in our DFT code. rev-vdW-DF2 made the structures and vibrations, from starts that learned potentials proposed, and r²SCAN+rVV10, optB88-vdW and RPBE are single points on those structures. optB88-vdW is close kin to rev-vdW-DF2, so their agreement shows little. RPBE has no dispersion, so it binds large fragments too weakly, to the slab and to each other. A star marks what is adsorbed. Energies are electronic, with no zero-point energy unless they say so. PET-MAD ran with D3 dispersion. The slab is Ni56Si64, with its lowest 68 atoms held, in a cell of 1.54 nm² by 25 Å, with a dipole correction. Its k-mesh is 2×2 shifted for structures and 3×3 shifted for energies, which are extrapolated from a Gaussian smearing of 0.2 eV. Each energy had a search for lower electronic states. rev-vdW-DF2's also tested for a magnet, and the other methods have spin only where it found one. In a bond or a structure the slab's atoms are marked (s) and the layer's (l), and z is from the slab's highest atom under the layer alone. Atoms count as bonded within 1.22 times the sum of their covalent radii plus 0.1 Å, and hollows of different stacking aren't told apart. Wavenumbers are with the slab held still, so by the reduced mass the stretch of a bond to one of its atoms is too low, by up to about half where that atom is much the lighter. The layer is held still too, so the stretch of a heavy atom's bond to one of its light atoms can be several times too low. The layer's copies are spectators, and whatever the equation names is added to them. Every structure has that same count, which stay whole on the slab but are arranged anew, and its energy is taken against the layer alone, as its own search arranged it, which needn't be the lowest way. What is added can squeeze the spectators into the rest of a small cell, which can cost more than on a wide face at this coverage. Only a metal atom that is added, bare or in a complex, may bond to spectators, and not if one of its ligands is their like. Any other bond to one counts as another species, and so as another step. Whether such a layer would form, or last at a process's temperature, isn't tested here.", "the_layer_alone_in_rev-vdW-DF2": {"copies_by_their_bonds": {"C to 1 Si (×3)": 2}}, "known_errors": ["Against 9 binding energies of H, O and small molecules on Ru, Rh and Ir, derived from measurements, the mean absolute error was 0.33 eV (29% of the mean size) in rev-vdW-DF2, 0.49 (43%) in r²SCAN+rVV10, 0.33 (29%) in optB88-vdW and 0.29 (25%) in RPBE. In rev-vdW-DF2, all of them were too strong. RPBE's error is mostly that of NH₃ and two alkanes, which it binds too weakly or not at all. In rev-vdW-DF2, 7 differences between them of over 0.2 eV (0.61 on average) were 25% off, and 100% had the right sign. So rev-vdW-DF2 missed our pass mark (0.2 eV and 25%, with differences under 50% off and 85% right in sign). Trends between faces are barely tested. No measured case had a halogen, a precursor or a large ligand, or was on Mo or a compound.", "That check is of clean faces. Among spectators only two values were checked, water's binding among O on Ru and CO's barrier to burning among O on Rh (with 0.44 of a layer, against the measured 0.5), and the mean absolute error was 0.18 eV (20% of the mean size) in rev-vdW-DF2, 0.33 (37%) in r²SCAN+rVV10, 0.18 (21%) in optB88-vdW and 0.27 (30%) in RPBE. These are too few for a pass.", "A lower arrangement may exist. A fragment that is no step's reactant has seldom had such a start.", "Of 161 random states and tops on covered faces, a search twice as long from another seed found one lower by over 0.1 eV for 29 (18%), by 1.12 eV at most, and only a higher one for 25. It found one for 1 of the 2 that had none.", "In 14 random cases with no spin in the narrower cells, VASP's r²SCAN+rVV10 gave the saddles' heights over their two ends within 0.008 eV of this program's on average (1.0% of their mean size), and 0.04 eV at worst."], "search": "The learned potential PET-MAD relaxed 64 starts, and then 32 changes to the lowest. Some were set aside, as it bonded to a spectator (2 starts); a spectator broke up (2 starts). Another learned potential relaxed the lowest again. DFT relaxed 4 of the proposed structures.", "reaction": "0.5 H2(g) → H*", "its_energy_eV": {"covered": {"rev-vdW-DF2": -0.63, "r²SCAN+rVV10": -0.75, "optB88-vdW": -0.65, "RPBE": -0.62, "range": "0.13 eV, 20% of their mean size (0.12 eV without RPBE)", "signs": "agree"}, "clean": {"rev-vdW-DF2": -0.61, "r²SCAN+rVV10": -0.74, "optB88-vdW": -0.61, "RPBE": -0.53}}, "rise_from_the_clean_face_eV": {"rev-vdW-DF2": -0.02, "r²SCAN+rVV10": -0.01, "optB88-vdW": -0.03, "RPBE": -0.09, "range": "0.08 eV, of values near zero (0.02 eV without RPBE)", "signs": "too near zero to tell"}, "in_rev-vdW-DF2": {"bonded": "H to 1 Si", "bonded_on_the_clean_face": "H to 1 Si", "bonds_to_the_slab_Å": {"H1–Si(s)": [1.51]}, "bader_charge_e": -0.64, "work_function_eV": {"the_layer_alone": 4.02, "with_it": 4.03}, "wavenumbers_cm-1": "542 567 1999", "to_the_nearest_spectators_Å": ["H1–H(l) 3.16", "H1–H(l) 4.12"], "structure_Å": "H1 0.00 0.00 1.49; Si(s) 0.22 -0.38 0.04; H(l) 1.96 2.42 2.04; H(l) -1.09 3.86 2.45"}, "notes": ["Some of the clean face's values are from a cell of another width."], "run_times": ["a search for a fragment's layers with the learned potential PET-MAD (200 atoms): 3,803 s on 16 vCPUs (AMD EPYC).", "anneals by molecular dynamics, and relaxations with a learned potential, and not DFT (140 atoms): 135 s on one shared H100.", "relaxations with a learned potential, and not DFT, 2 runs (140 to 141 atoms): 2 to 3 s each on one shared H100.", "rev-vdW-DF2 relaxation of a slab in our DFT code, 9 runs (140 to 141 atoms): 130 to 492 s each on 16 vCPUs (AMD EPYC, Intel Xeon).", "rev-vdW-DF2 single point on a slab in our DFT code, with a search for lower electronic states, 4 runs (140 to 141 atoms): 44 to 1,358 s each on 16 vCPUs (AMD EPYC, Intel Xeon).", "a search for a fragment's poses with the learned potential PET-MAD (121 atoms): 70 s on 16 vCPUs (AMD EPYC).", "a search for a fragment's poses among spectators with the learned potential PET-MAD (141 atoms): 377 s on 16 vCPUs (AMD EPYC).", "r²SCAN+rVV10 single point on a slab in our DFT code, with a search for lower electronic states, 2 runs (140 to 141 atoms): 510 to 530 s each on 16 vCPUs (Intel Xeon).", "optB88-vdW single point on a slab in our DFT code, with a search for lower electronic states, 2 runs (140 to 141 atoms): 66 to 273 s each on 16 vCPUs (AMD EPYC, Intel Xeon).", "RPBE single point on a slab in our DFT code, with a search for lower electronic states, 2 runs (140 to 141 atoms): 221 to 233 s each on 16 vCPUs (Intel Xeon).", "rev-vdW-DF2 force constants of an adsorbate by finite differences in our DFT code (141 atoms): 131 s on 16 vCPUs (AMD EPYC)."]}